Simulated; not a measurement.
{"formula": "ThPtAl4Ge2", "space_group": "R-3m", "property": "optical response and colour of a metal", "method": {"name": "r²SCAN", "program": "dft", "known_error": "In our tests on 21 metals, its reflectance near 633 nm missed the measured one by 4 percentage points in the median, but by 19 to 28 in copper, TiN and AuAl₂, and in an earlier test by 38 in VN."}, "notes": ["The spectrum is that of independent particles, without local fields or spin–orbit coupling. The free electrons' damping isn't calculated, but taken as 0.1 eV. The transitions between bands are smeared by 0.1 eV, and their lifetimes, which would smooth peaks and dips, are left out.", "A reflectance is a flat surface's at normal incidence, and the colour is that of its mirror reflection in daylight. They and ε are means over polarisations. The film is free-standing and has that mean ε, and the sunlight is AM1.5G. The sphere is far smaller than the wavelength, and a value for a range is a mean over photon energy. The dip is the lowest clear local minimum from 390 to 750 nm, and its place is only rough.", "The lowest plasmon is taken as the first energy at which ε₁ rises through zero with an ε₂ under 2, or under 5 if that zero is sharp. The strongest peak of energy loss can lie far higher. Over 8 eV ε₁ often grazes zero, so the plasmon can be many eV wide, and another zero could have counted. Its energy hasn't been tested against measurement."], "structure": {"cell": {"a": 4.202, "c": 31.554}, "sites": [["Th", "3a", 0, 0, 0], ["Pt", "3b", 0, 0, 0.5], ["Al", "6c", 0, 0, 0.1889], ["Al", "6c", 0, 0, 0.4208], ["Ge", "6c", 0, 0, 0.2752]], "relaxed_in": "r²SCAN", "starting_structure": "a guess, made by putting other elements into another crystal's structure, and relaxing or resizing it with learned potentials"}, "values": {"unscreened_plasma_energy_of_free_electrons_eV": 3.78, "least_unscreened_plasma_energy_over_polarisations_eV": 2.17, "polarisation_of_plasmon_and_onset": "across c", "lowest_plasmon_eV": 15.99, "interband_onset_eV": null, "reflectance_percent": {"450 nm": 50, "550 nm": 52, "633 nm": 52, "650 nm": 51}, "permittivity_at_633_nm": {"ε1": 11, "ε2": 24}, "dip_in_reflectance": {"wavelength_nm": 400, "reflectance_percent": 43}, "interband_ε2": {"0.5 eV": 12, "0.75 eV": 21, "1 eV": 22, "1.25 eV": 20, "1.5 eV": 19, "2 eV": 25, "3 eV": 13, "5 eV": 11}, "colour_CIELAB": {"L*": 78, "a*": 0, "b*": 3, "C*": 3}, "sunlight_absorbed_by_an_opaque_piece_percent": 48, "daylight_through_a_10_nm_film_percent": 20, "width_of_hyperbolic_range_eV": 0.06, "absorption_of_a_small_sphere_in_water_um2_per_um3": {"400 to 700 nm": 13, "700 to 1350 nm": 5.2}, "mean_interband_ε2_from_800_to_2500_nm": 20}, "ground_state": {"method": "r²SCAN", "program": "dft", "energy_above_hull_meV_per_atom": 0, "magnetic_order": "none"}, "notes_on_the_results": {"notes": ["The free electrons' plasma energy is 3.78 eV (4.4 across c and 2.2 along c). The plasmon is given for light polarised across c, where the crystal conducts best. That polarisation's ε₁ first rises through zero at 1.05 eV, but with an ε₂ of 21 that is too damped to count as a plasmon. The lowest zero that is sharp, or has little loss, is the plasmon at 15.99 eV.", "Up to 8 eV, the mean ε₂ of the transitions between bands has local peaks of 22 at 1.0 eV, 26 at 2.0 eV and 16 at 3.6 eV. For light polarised across c, the ε₂ of the transitions between bands is already over 1 at 0.3 eV, the lowest energy that is looked at, so no onset is given. A clear window, in which it stays under 1 just above the plasmon, is looked for only where the plasmon lies under 5 eV.", "At 633 nm, depending on the polarisation, it reflects 54% across c and 49% along c, a contrast of 4 points by the unrounded values.", "The absorption of a small sphere of it in water has no strong, clear peak between 0.5 and 5 eV, but rises to 50 μm² per μm³ by 5 eV. The sphere's plasmon needs ε₁ near −3.5 and a small ε₂.", "From 0.49 eV to 0.55 eV the crystal is hyperbolic: ε₁ is negative for one polarisation and positive for another, and in both larger in size than ε₂. The loss matters least at 0.53 eV, where ε is −33 + 26i across c and 19 + 15i along c. Its lower end is set by the positive ε₁, and just beyond it ε is 15 + 15i along c. Its upper end is set by the negative ε₁, and just beyond it ε is −26 + 26i across c."]}, "run_times": {"this_property": ["r²SCAN single point with independent-particle optics (8 atoms, 432 k-points, 100 bands, k·p interpolation between the k-points): 58 s on 4 vCPUs (Intel Xeon)."]}}